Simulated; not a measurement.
{"formula": "La2Sc3", "space_group": "R-3m", "property": "magnetic ground state among collinear orders", "method": {"name": "r²SCAN", "program": "dft", "known_error": "On metals with no moment on V to Ni or in an f shell in our tests, it told rightly whether a magnet has a net moment or is an antiferromagnet in 4 of 7, gave moments to 7 of 18 that have no magnetic order, and made weak magnets' moments several times too large. Its competing phases and elements may have used any of our builds. Put on one zero, their energies agreed within 0.13 meV per atom in nine of ten, but about one magnetic run in fifty ended in another state."}, "notes": ["The moments are spins alone, and a site's is that within a sphere whose radius is about 0.4 of its atom's shortest bond.", "A label such as Sc2 counts that element's sites, in the structure's order."], "caution": "Some of these results are doubtful; see the notes after them.", "values": {"magnetic_order": "antiferromagnetic", "kind_of_order_is_decided_in_this_method": true, "net_moment_μB_per_formula_unit": 0.0, "site_moments_μB": {"Sc2": [0.24, -0.24]}, "list_of_orders": [{"order": "the ground state's order (spins opposed in all of the Sc2–Sc2 pairs at 3.22 Å)", "energy_meV_per_magnetic_atom": -6.8}, {"order": "parallel spins (0.1 μB on Sc)", "energy_meV_per_magnetic_atom": 0}, {"order": "no moments", "energy_meV_per_magnetic_atom": 2.0}]}, "structure": {"cell": {"a": 3.487, "c": 41.404}, "sites": [["La", "6c", 0, 0, 0.4009], ["Sc", "3a", 0, 0, 0], ["Sc", "6c", 0, 0, 0.1973]], "relaxed_in": "r²SCAN", "starting_structure": "a calculated one from the Alexandria database"}, "ground_state": {"method": "r²SCAN", "program": "dft", "energy_above_hull_meV_per_atom": 102}, "notes_on_the_results": {"notes": ["By their coarse meshes of k-points, the list's energies can be several meV off.", "Spins are opposed in all of the Sc2–Sc2 pairs at 3.24 Å and in none at 3.49 Å. The spins form alternating (001) layers, 2.5 to 11.3 Å apart. DFT often gives a metal weak moments that the real one lacks, so this one's may not be real.", "This is the lowest state found from nine collinear starts. The list's distances and energies, per magnetic atom, are from rougher runs with fewer k-points, on the structure relaxed from parallel spins. With the two compared states relaxed and with the full k-points, this state lies 8.9 meV per magnetic atom below parallel spins. The atoms that count as magnetic here are 2/3 of the Sc."]}}